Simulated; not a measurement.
{"formula": "NaSrBO3", "space_group": "P2_1/c", "property": "surface energy and band edges", "of": {"face": "(1 0 0)", "termination": "O, with O at 0.82 Å and NaSrB at 0.94 Å beneath it as cut"}, "method": {"name": "r²SCAN on a slab, with HSE06 for the band edges that are marked so", "program": "dft", "known_error": "In our tests on ten faces, ionisation energies were on average 0.4 eV off in HSE06 and 0.8 in r²SCAN, and up to 1.1 and 1.7 too low (MgO), and seven faces' affinities 0.3 and 0.4 eV off on average, and up to 0.9 and 1.2; the surface energy is untested."}, "notes": ["The band edges are the crystal's own, and leave out the face's states in the gap.", "The cut breaks 14.4 Na–O (2.30 to 2.57 Å) and 14.4 Sr–O (2.61 to 2.78 Å) bonds per nm², for the two new faces together.", "The slab is bare and stoichiometric. A learned potential (PET-OMat) chose its cut and starting positions, from which r²SCAN relaxed it, with its middle held. A reconstruction may have been missed.", "The remaining notes are on the crystal's structure and ground state.", "The gap in r²SCAN is typically 20 to 30% too narrow, by our tests."], "caution": "Some of these results are doubtful; see the notes after them.", "structure": {"cell": {"a": 5.32, "b": 9.24, "c": 6.033, "beta": 100.67}, "sites": [["Na", "4e", 0.2432, 0.2415, 0.4648], ["Sr", "4e", 0.2537, 0.5858, 0.2832], ["B", "4e", 0.2523, 0.5808, 0.7612], ["O", "4e", 0.0705, 0.645, 0.8647], ["O", "4e", 0.2275, 0.0607, 0.1882], ["O", "4e", 0.4599, 0.6581, 0.7175]], "relaxed_in": "r²SCAN", "starting_structure": "a calculated one from the Materials Project", "slab": {"atoms": 72, "thickness_A": 15.7, "surface_cell": {"a": 6.03, "b": 9.24, "gamma": 90.0}}}, "values": {"surface_energy_J_per_m2": 0.73, "ionisation_energy_eV": 5.63, "electron_affinity_eV": 1.02, "ionisation_energy_hse06_eV": 6.43, "electron_affinity_hse06_eV": 0.75, "gap_at_face_eV": 4.09, "filled_surface_states_above_valence_top_eV": 0.27, "empty_surface_states_below_conduction_bottom_eV": 0.24, "tensile_surface_stress_averaged_over_directions_N_per_m": 0.2, "outer_atoms_move_out_from_slab_middle_A": {"O": -0.28}}, "ground_state": {"method": "r²SCAN", "program": "dft", "energy_above_hull_meV_per_atom": 0, "magnetic_order": "none"}, "notes_on_the_results": {"notes": ["The lowest of the face's empty states lies only 1.26 eV under the vacuum level, and so may reach well outside the face."]}, "run_times": {"this_property": ["The learned potential PET-OMat, first guess at the structure, which DFT may not use (24 atoms): 8 s on 4 vCPUs (AMD EPYC).", "The learned potential PET-OMat, screening and relaxations of candidate slabs, 3 runs (at most 128 atoms): from 2.3 min (1 face) to 11 min (15 faces) on 16 vCPUs, summing to 16 min.", "r²SCAN relaxation in a fixed cell, 2 runs (cell with vacuum): 4 s (48 atoms, 8 k-points, 6 steps) and 4 s (96 atoms, 4 k-points, 5 steps) on one H100 GPU.", "r²SCAN single point (48 atoms, 12 k-points, cell with vacuum): 14 s on 16 vCPUs (AMD EPYC).", "r²SCAN single point, 4 runs: from 7 s to 18 s (both of those: 24 atoms, 60 k-points) on 4 vCPUs, summing to 48 s.", "r²SCAN single point (96 atoms, 6 k-points, cell with vacuum): 4 s on one H100 GPU.", "r²SCAN relaxation in a fixed cell, 6 runs (cell with vacuum): from 21 s (48 atoms, 6 k-points, 5 steps) to 1.8 min (144 atoms, 4 k-points, 7 steps) on 16 vCPUs, summing to 4.9 min.", "r²SCAN single point, 8 runs (cell with vacuum): from 6 s (48 atoms, 6 k-points) to 51 s (72 atoms, 16 k-points) on 16 vCPUs, summing to 3.7 min.", "r²SCAN single point, 2 runs (48 atoms, cell with vacuum): 32 s (4 k-points) and 38 s (6 k-points) on 4 vCPUs (Intel Xeon).", "r²SCAN single point with band energies, 4 runs (cell with vacuum): from 33 s (72 atoms, 12 k-points, bands at 22 k-points) to 2.9 min (144 atoms, 6 k-points, bands at 14 k-points) on 16 vCPUs, summing to 6.3 min.", "r²SCAN single point with band energies, 2 runs (24 atoms, bands at 1 k-point): 9 s (18 k-points) and 12 s (32 k-points) on 4 vCPUs (Intel Xeon).", "HSE06 single point with band energies (24 atoms, 18 k-points, bands at 2 k-points): 20 s on 16 vCPUs (Intel Xeon).", "HSE06 single point, 4 runs (cell with vacuum): from 24 s (48 atoms, 4 k-points) to 4.5 min (96 atoms, 4 k-points) on 16 vCPUs, summing to 6.8 min.", "Together these used 10 vCPU-hours and 12 s of an H100.", "These runs were for 4 cuts of its faces together."]}}